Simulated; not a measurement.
{"formula": "Ca2Pt7GaSi3", "space_group": "I-4m2", "property": "electric field gradients and quadrupole couplings", "method": {"name": "r²SCAN", "program": "dft", "known_error": "These runs use's own PAW data, which differ from the ground state's."}, "notes": ["The gradients are for atoms at rest. Vzz is the tensor's principal value of largest size. A coupling is the size of eQVzz/h, for the isotope's tabulated quadrupole moment Q (Stone, IAEA, INDC(NDS)-0833, 2021). A site's number counts its element's sites in the structure's order.", "Spin–orbit coupling is left out, which can move the gradients at and beside Pt. In our tests it moved some heavy elements' by next to nothing, and Bi's in Bi₂Se₃ by over half."], "caution": "Some of these results are doubtful; see the notes after them.", "structure": {"cell": {"a": 4.021, "c": 27.582}, "sites": [["Ca", "4e", 0, 0, 0.3369], ["Pt", "2a", 0, 0, 0], ["Pt", "4e", 0, 0, 0.2059], ["Pt", "4f", 0, 0.5, 0.0721], ["Pt", "4f", 0, 0.5, 0.572], ["Ga", "2b", 0, 0, 0.5], ["Si", "2c", 0, 0.5, 0.25], ["Si", "4e", 0, 0, 0.1198]], "relaxed_in": "r²SCAN", "starting_structure": "a calculated one, made by putting other elements into a structure from the Materials Project or the Crystallography Open Database and relaxing it with the learned potential PET-OMat"}, "values": {"sites": {"Ca": {"Vzz_1e21_V_per_m2": 0.79, "asymmetry": 0.73, "isotope": "43Ca", "quadrupole_coupling_size_MHz": 0.777, "highest_NQR_line_MHz": 0.157}, "Pt1": {"Vzz_1e21_V_per_m2": -13.0, "asymmetry": 0.0, "Vzz_axis": "along c"}, "Pt2": {"Vzz_1e21_V_per_m2": 27.9, "asymmetry": 0.47, "Vzz_axis": "at right angles to c"}, "Pt3": {"Vzz_1e21_V_per_m2": -8.33, "asymmetry": 0.16, "Vzz_axis": "at right angles to c"}, "Pt4": {"Vzz_1e21_V_per_m2": -10.2, "asymmetry": 0.28, "Vzz_axis": "at right angles to c"}, "Ga": {"Vzz_1e21_V_per_m2": 0.85, "asymmetry": 0.0, "isotope": "69Ga", "quadrupole_coupling_size_MHz": 3.53, "highest_NQR_line_MHz": 1.77}, "Si1": {"Vzz_1e21_V_per_m2": 0.95, "asymmetry": 0.0}, "Si2": {"Vzz_1e21_V_per_m2": -1.85, "asymmetry": 0.22}}}, "ground_state": {"method": "r²SCAN", "program": "dft", "energy_above_hull_meV_per_atom": 63, "magnetic_order": "none"}, "notes_on_the_results": {"notes": ["By Löwdin's projections in the DFT code, Pt1's d orbitals hold 9.10 electrons, and dxy + dx²−y² − (dxz + dyz)/2 − dz² is −0.04, with z along the axis of Vzz; Pt2's d orbitals hold 9.06 electrons, and dxy + dx²−y² − (dxz + dyz)/2 − dz² is −0.26, with z along the axis of Vzz; Pt4's d orbitals hold 8.98 electrons, and dxy + dx²−y² − (dxz + dyz)/2 − dz² is +0.10, with z along the axis of Vzz. These counts move charge from anions to cations, so they compare only between sites with like neighbours, and to about 0.03 electron. A positive imbalance makes Vzz more positive, but uneven p orbitals, which aren't counted, often outweigh it.", "The gradient at Pt1, Pt2, Pt3 and Pt4 is what is left of large parts that cancel.", "At Ca, Ga, Si1 and Si2, a coarser mesh of k-points may change the gradient by up to a quarter, or by 0.04 × 10²¹ V/m² where it is small.", "We haven't compared a gradient at Pt1, Pt2, Pt3 and Pt4 with measurement, so the known error doesn't cover it."]}, "run_times": {"this_property": ["r²SCAN single point with electric field gradients (13 atoms, 1,024 k-points): 2.0 min on 4 vCPUs (Intel Xeon).", "r²SCAN single point with electric field gradients on a coarser k-mesh as a check (13 atoms, 400 k-points): 74 s on 4 vCPUs (Intel Xeon).", "r²SCAN single point (13 atoms, 400 k-points): 42 s on 4 vCPUs (AMD EPYC).", "Together these used 16 vCPU-minutes."]}}